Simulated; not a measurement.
{"formula": "RbBe2CrF8", "space_group": "R-3", "property": "refractive index and optical absorption", "method": {"name": "r²SCAN+U by independent particles, moved to HSE06's gap, without excitons, local fields, phonons or spin–orbit coupling", "program": "dft", "known_error": "We have no test on magnets, and in our tests on 54 other crystals with direct gaps over 1.2 eV, it missed the refractive index measured below the gap by 3% on average."}, "notes": ["In a magnet one shift for all transitions is crude, and those within an ion's own shell, which colour many such crystals, are missing.", "The onsets share the error of HSE06's gap. In our tests on 44 magnetic insulators of 3d metals, HSE06 missed the measured gap, mostly an edge of absorption, by 0.7 eV on average, and was usually too wide.", "Coordinates of k are in the reciprocal axes of the conventional cell.", "The remaining notes are on the crystal's structure and ground state.", "In our tests on five chlorides and bromides, the gap in r²SCAN with a U was up to 1.5 eV too narrow. We have tested no fluoride, whose gap may be several eV too narrow.", "r²SCAN+U can choose the wrong magnetic order, or give one to a crystal that really has none."], "caution": "Some of these results are doubtful; see the notes after them.", "structure": {"cell": {"a": 4.778, "c": 24.465}, "sites": [["Rb", "3a", 0, 0, 0], ["Be", "6c", 0, 0, 0.236], ["Cr", "3b", 0, 0, 0.5], ["F", "6c", 0, 0, 0.2966], ["F", "18f", 0.0099, 0.3782, 0.8795]], "relaxed_in": "r²SCAN+U (U = 1 eV on Cr)", "starting_structure": "a calculated one from the Alexandria database"}, "values": {"refractive_index_at_long_wavelengths": 1.41, "electronic_permittivity": 1.99, "refractive_index_at_589_nm": 1.42, "birefringence_at_long_wavelengths": 0.004, "birefringence_at_589_nm": 0.004, "abbe_number": 87, "onset_of_direct_absorption_at_1_per_μm_eV": 6.18, "onset_above_band_gap_eV": 0.13, "onset_of_direct_absorption_at_10_per_μm_eV": 7.34, "direct_absorption_at_589_nm_per_μm": 0, "efficiency_of_an_ideal_solar_cell_0.5_μm_thick_by_direct_absorption_percent": 0.0}, "ground_state": {"method": "r²SCAN+U", "program": "dft", "energy_above_hull_meV_per_atom": 6, "magnetic_order": "ferromagnetic", "kind_of_order_is_decided_in_this_method": false}, "notes_on_the_results": {"notes": ["Every transition is moved up by 1.81 eV, which makes the least direct gap 6.06 eV, as in HSE06. That is also its band gap, to within 0.02 eV.", "The transition across r²SCAN+U's least direct gap, at the zone-boundary point k = (0, 0.5, 1), is forbidden or nearly so: its Kane energy 2|p|²/m is under 0.01 eV. No transition at that point up to 3.0 eV higher has a mean Kane energy of 1 eV.", "Some polarisation reaches 1 per μm at 6.17 eV, but from 6.32 to 7.28 eV none does, and only at 7.31 eV do they all. By axis, it is first reached at 6.17 eV across c and 7.29 eV along c. In between, the strongest absorption falls back to 0.00 per μm, at 6.51 eV.", "Up to 13 eV, the mean ε₂, smoothed by 0.1 eV, has 7 peaks, of which the lowest in energy and the most prominent are 0.41 at 7.4 eV, 1.1 at 8.7 eV, 1.1 at 10.1 eV and 1.2 at 12.3 eV.", "A weaker band lies below the main absorption, and the onset at 1 per μm may be either's.", "The remaining notes are on the crystal's structure and ground state.", "The magnetic order is undecided, since the lowest states are too close to rank with confidence."]}, "run_times": {"this_property": ["HSE06 single point (12 atoms, 32 k-points, spin-polarised): 16 s on 16 vCPUs (Intel Xeon).", "r²SCAN+U single point with independent-particle optics (12 atoms, 256 k-points, 84 bands, k·p interpolation between the k-points, spin-polarised): 31 s on 16 vCPUs (Intel Xeon).", "r²SCAN+U single point with independent-particle optics (12 atoms, 256 k-points, 1 k-point for the optics, 26 empty bands, spin-polarised): 21 s on 16 vCPUs (Intel Xeon).", "Together these used 18 vCPU-minutes."]}}